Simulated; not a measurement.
{"formula": "Cs10Te4Se", "space_group": "I4/m", "property": "effective masses", "method": {"name": "r²SCAN+rVV10 without spin–orbit coupling or phonons, as the bare bands' conductivity masses, averaged over each edge's carriers at 300 K", "program": "The DFT code and BoltzTraP2 26.3.1", "known_error": "We have no test on bands as narrow as its holes', whose masses depend strongly on the functional, and whose real carriers often hop as small polarons, while in our tests the electrons' masses of 12 semiconductors were 8% off HSE06's."}, "notes": ["A carrier's mass is the harmonic mean over directions.", "The distance to the next band is the least at one k-point, among the states within 0.1 eV of the edge.", "Spin–orbit coupling on its heavy atoms can change the masses markedly.", "Spin–orbit coupling splits a degenerate valence top, and can make the holes' density-of-states mass lighter.", "Coordinates of k are in the reciprocal axes of the conventional cell.", "The remaining notes are on the crystal's structure and ground state.", "The gap in r²SCAN+rVV10 is typically 20 to 30% too narrow, by our tests.", "With spin–orbit coupling a gap in r²SCAN+rVV10 is usually too narrow, so it needn't be nearer the real one than the gap without."], "structure": {"cell": {"a": 13.838, "c": 8.764}, "sites": [["Cs", "4d", 0, 0.5, 0.25], ["Cs", "16i", 0.0967, 0.1938, 0.241], ["Te", "8h", 0.2025, 0.3992, 0], ["Se", "2a", 0, 0, 0]], "relaxed_in": "r²SCAN+rVV10", "starting_structure": "a calculated one from the Alexandria database"}, "values": {"electron_mass_mₑ": 0.34, "electron_density_of_states_mass_mₑ": 0.33, "effective_density_of_conduction_states_at_300_K_per_cm3": 4.8e+18, "conduction_bottom_at": "Γ", "distance_to_the_next_conduction_band_eV": 0.58, "hole_mass_mₑ": 3.4, "hole_masses_by_direction_mₑ": {"in the ab plane": 3.9, "along c": 2.8}, "hole_density_of_states_mass_mₑ": 11, "effective_density_of_valence_states_at_300_K_per_cm3": 9e+20, "valence_top_at": "zone-boundary point k = (1, 0, 0)", "distance_to_the_next_valence_band_eV": 0.0}, "ground_state": {"method": "r²SCAN+rVV10", "program": "dft", "energy_above_hull_meV_per_atom": 22, "magnetic_order": "none"}, "notes_on_the_results": {"notes": ["Two bands meet at the valence top, to within 5 meV."]}, "run_times": {"this_property": ["r²SCAN+rVV10 single point with band energies, 6 runs (15 atoms, 3×3×3 k-mesh): from 9 s (bands at 15 k-points) to 74 s (bands at 320 k-points) on 16 vCPUs, summing to 4.5 min.", "BoltzTraP2, band interpolation and Boltzmann transport (15 atoms, 16 bands, 378 irreducible k-points): 10 s on 4 vCPUs (AMD EPYC).", "Together these used 73 vCPU-minutes."]}}